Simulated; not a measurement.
{"formula": "Cu2ZnSiTe2S2", "space_group": "C2", "property": "point defect", "of": {"defect": "V on Zn's site"}, "method": {"name": "r²SCAN supercell at one k-point, searched from several starting structures in PBEsol, corrected for its size, and set against HSE06's band edges", "program": "VASP 6.6.1, with our DFT code for the band edges and the permittivity, and pydefect 0.10.1 for the correction", "known_error": "Twenty-nine levels of Ti to Cu, nearly all in tetrahedral semiconductors, were 0.2 eV from measured ones on average, but both in gaps of over 3.5 eV were 0.8 too high; formation energies were 0.5 eV off for Schottky and Frenkel pairs, nearly all in halides, and a like calculation of neutral oxygen vacancies was 0.8 eV off."}, "notes": ["Charges from +3 to −3 were calculated, in a supercell of 48 atoms whose images lie 10.5 Å apart. There, at one mean-value k-point, away from Γ, VASP relaxed 42 defect structures with PBEsol, and then, with r²SCAN, the best at each charge that the defect held. A relaxation stops, often at its first step in the second functional, once it is predicted to gain under 4 meV more in the first or 8 meV in the second, and that gain is counted. One that runs out of steps may have up to 50 meV left. The size correction (after Kumagai and Oba) uses a static permittivity of 10.8 to 11.4 by axis.", "Where V has a partly filled d or f shell, its levels are less sure, since r²SCAN misplaces such a shell.", "The remaining notes are on the crystal's structure and ground state.", "r²SCAN puts Cu's and Ag's filled d levels too high, so such a compound's gap is typically 0.6 to 1.1 eV too narrow, and can close."], "caution": "Some of these results are doubtful; see the notes after them.", "structure": {"cell": {"a": 12.405, "b": 5.602, "c": 5.575, "beta": 115.35}, "sites": [["Cu", "4c", 0.2496, 0, 0.3062], ["Zn", "2a", 0, 0.4745, 0], ["Si", "2b", 0, 0.0402, 0.5], ["Te", "4c", 0.1335, 0.7689, 0.871], ["S", "4c", 0.1192, 0.245, 0.383]], "relaxed_in": "r²SCAN", "starting_structure": "a calculated one from the Open Quantum Materials Database"}, "values": {"host_band_gap_eV": 1.78, "stable_charges": [1, 0], "transition_levels": [{"charges": "+1/0", "above_valence_band_eV": 0.68, "below_conduction_band_eV": 1.1}], "formation_energy_with_fermi_level_at_valence_band_top_eV": {"+2": 0.84, "+1": 0.43, "0": 1.11, "-1": 2.91, "-2": 5.04, "-3": 7.0}, "formation_energy_with_fermi_level_in_mid_gap_eV": 1.11, "growth_for_these_energies": {"favours_the_defect": "most", "chemical_potentials_from_elements_at_0_K_eV": {"V": -1.66, "Zn": -0.95}, "in_equilibrium_with": ["the phases into which the crystal would decompose, in its place", "solid Cu₄Si from our own calculations", "solid SiS₂ from the Materials Project", "solid ZnTe from the Materials Project", "solid Cu₃SiTe₄ from Alexandria", "solid Cu₂ZnSiS₄ from the Materials Project", "solid V₂SiS₄ (structure by analogy)"]}, "unpaired_electrons": {"+1": 2, "0": 3}, "capture_of_a_carrier": {"charge_before": 1, "captures": "electron", "zero_phonon_line_eV": 1.1, "relaxation_energy_eV": 0.31, "mean_phonon_energy_meV": 20, "huang_rhys_factor": 15.5, "classical_barrier_to_nonradiative_capture_eV": 0.5, "emission_peak_if_radiative_eV": 0.79, "emission_width_at_300_K_eV": 0.31}}, "ground_state": {"method": "r²SCAN", "program": "our DFT code", "energy_above_hull_meV_per_atom": 54, "magnetic_order": "none"}, "notes_on_the_results": {"notes": ["Aligned by the mean electrostatic potential, HSE06's valence-band top lies 0.55 eV below r²SCAN's, and its conduction-band bottom 0.12 eV above r²SCAN's, whose gap is 1.11 eV with the supercell's settings. These values leave out spin–orbit coupling, which narrows the ground state's gap by 0.07 eV. Unless it is said below, a deep level stays put while those edges move, so its depth changes by that edge's shift.", "No negative state was found to be stable in the gap (though the crossing (0/−1) lies only 0.02 eV inside the conduction band).", "At a charge of +1, with two unpaired electrons and 82% of the atoms' spin on one V, it has 2 S at 2.38 Å and 2 Te at 2.70 Å, where Zn had 2 S at 2.39 Å and 2 Te at 2.65 Å. At a charge of 0, with three unpaired electrons and 92% of the atoms' spin on one V, it has 2 S at 2.38 to 2.47 Å and 2 Te at 2.69 to 2.73 Å, where Zn had 2 S at 2.39 Å and 2 Te at 2.65 Å, and lies 0.3 Å off the site.", "These energies put the crystal 54 meV per atom above its competing phases of other formulas, so it is taken as level with them, which narrows the chemical potentials' range or fixes them.", "At a charge of +1 the defect can capture an electron from the conduction-band bottom, which frees 1.10 eV. The atoms then move, by 3.7 amu^½ Å in mass-weighted distance, and give 0.31 eV to phonons, so the emission peaks at 0.79 eV. Of that relaxation, 0.04 eV is the correction for the cell's size, mostly for the ions' polarisation beyond it. The motion and its forces are only those within the cell. By the forces that set off that motion, the phonons' mean energy is 20 meV, and so the Huang–Rhys factor is 16. That makes the band 0.19 eV wide at half its height in the cold, and 0.31 eV at 300 K. The two states' parabolas cross 0.50 eV up, which is the classical barrier to capture without light. Any error in HSE06's gap passes into these energies. Stiff modes rule the phonons' mean energy, so the Huang–Rhys factor is a lower bound. This isn't the light of a transition within V's own d or f shells, which wasn't calculated. In our tests in GaN, this method's emission peaks were 0.15 to 0.9 eV too low.", "These numbers aren't settled, and are only for information. With the Fermi level at the valence-band top, the formation energy came out at 2.37 eV at a charge of +3.", "No growth is in equilibrium with so unstable a crystal. Its own atoms' chemical potentials are on average 0.05 eV higher than those that are used, and one element's may be many times that, which would shift the formation energies, but not the levels.", "At a charge of +2, where it isn't stable, the last carriers may be the band's own, which only so small a cell holds near the defect. Only the nearest neighbours are listed, so longer bonds may be left out."]}, "run_times": {"this_property": ["Our DFT code, r²SCAN single point (8 atoms, 48 k-points): 9 s on 4 vCPUs (Intel Xeon 6975P-C).", "Our DFT code, HSE06 single point with band energies (8 atoms, 100 k-points, bands at 3 k-points): 2.0 min on 16 vCPUs (AMD EPYC).", "Our DFT code, r²SCAN single point with band energies (8 atoms, 135 k-points, bands at 4 k-points): 13 s on 4 vCPUs (AMD EPYC).", "Our DFT code, r²SCAN DFPT Γ-point phonons, permittivity and Born charges with their ground state (8 atoms, 128 k-points, further k-points of its own for the field's response): 2.9 min on 4 vCPUs (AMD EPYC 9R45).", "pydefect, finite-size charge corrections, 48 runs: 2 to 5 s each on 4 vCPUs (Intel Xeon), summing to 2.0 min.", "Its runs, timed or not, include those on the perfect crystal, and any on an element, but not those behind its hull of competing phases."]}}